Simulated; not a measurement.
{"material": "amorphous Ti₈₅Zr₁₅ oxide", "nominal_atomic_percent": {"O": 66.67, "Ti": 28.33, "Zr": 5.0}, "how_its_cells_were_made": "The learned potential PET-MAD-S 1.6 cooled 6 melts of about 99 atoms (starting temperature 2900 to 3200 K) at 64 to 69 K/ps, with its pressure corrected to DFT's, to 45% of their starting temperature, and then to 300 K in a few ps. VASP, in r²SCAN+rVV10 without spin, then relaxed each glass's atoms and volume at 0 K. Springs kept the hot anions from pairing. So fast a quench leaves more disorder than a real glass has, and the composition may really crystallise or unmix.", "cell": "Number 5 of 6. One cell's values scatter about the glass's.", "atoms_in_the_cell": {"O": 66, "Ti": 28, "Zr": 5}, "structure": {"method": "A learned potential's quench, last relaxed in r²SCAN+rVV10 by our DFT code.", "cubic_cell_side_angstrom": 10.48, "positions_angstrom": {"O": [[1.98, 8.97, 3.82], [4.23, 5.22, 2.2], [5.29, 6.48, 9.06], [7.23, 9.78, 8.85], [4.85, 8.77, 8.36], [9.86, 6.11, 7.23], [9.19, 2.69, 3.98], [1.22, 3.02, 10.13], [8.36, 7.71, 5.36], [9.98, 4.23, 9.12], [5.35, 7.29, 1.02], [6.24, 8.34, 3.38], [0.73, 0.79, 3.42], [3.72, 8.18, 5.6], [8.03, 7.12, 9.41], [1.85, 3.8, 7.71], [10.17, 9.22, 9.22], [7.52, 4.47, 9.66], [7.15, 3.23, 2.7], [2.2, 4.92, 0.7], [0.4, 7.04, 4.57], [3.99, 9.72, 2.22], [1.77, 6.68, 2.61], [6.98, 5.43, 1.87], [7.43, 5.29, 7.28], [3.43, 1.76, 1.22], [2.82, 7.68, 0.35], [4.47, 5.13, 6.84], [6.12, 2.66, 7.99], [5.01, 10.4, 10.23], [6.21, 2.11, 5.1], [7.41, 9.03, 1.0], [5.16, 4.21, 10.34], [3.69, 0.4, 4.57], [3.08, 1.58, 8.86], [3.55, 2.68, 6.17], [2.17, 6.33, 6.39], [2.32, 3.01, 3.25], [0.29, 4.27, 2.89], [6.21, 2.0, 0.6], [9.38, 8.93, 3.15], [5.2, 0.46, 7.56], [8.68, 5.19, 4.71], [1.17, 1.69, 5.61], [8.34, 9.95, 6.83], [8.93, 3.47, 1.05], [2.92, 5.75, 8.9], [8.52, 1.46, 9.38], [6.03, 5.88, 4.46], [8.13, 0.12, 4.44], [2.95, 5.27, 4.38], [0.83, 4.13, 5.42], [2.63, 0.14, 6.9], [9.36, 6.19, 2.19], [0.26, 1.26, 8.15], [6.16, 0.51, 2.83], [3.92, 7.51, 3.29], [8.63, 0.68, 2.08], [0.37, 9.58, 5.85], [6.13, 7.56, 6.72], [5.78, 9.93, 5.42], [0.5, 6.56, 9.7], [2.26, 10.07, 10.08], [2.38, 8.39, 8.29], [0.3, 1.08, 0.63], [0.74, 8.77, 1.39]], "Ti": [[7.49, 9.57, 2.65], [1.21, 8.25, 9.75], [1.38, 4.86, 9.44], [8.77, 5.67, 8.68], [2.14, 1.42, 0.01], [9.17, 9.32, 5.21], [10.47, 7.39, 2.7], [1.8, 1.94, 7.4], [3.43, 10.08, 8.54], [8.86, 4.39, 2.86], [2.37, 4.68, 2.6], [0.65, 2.72, 4.04], [10.27, 0.01, 2.06], [10.27, 5.61, 5.58], [5.61, 6.43, 2.74], [2.86, 4.45, 6.13], [1.78, 10.45, 5.06], [4.92, 0.75, 1.38], [6.8, 3.9, 0.82], [7.48, 1.8, 3.78], [2.42, 7.11, 4.63], [9.81, 2.66, 10.19], [7.23, 6.33, 5.69], [9.31, 0.02, 8.37], [4.8, 1.3, 5.84], [2.68, 8.42, 2.0], [4.61, 9.19, 4.09], [6.37, 9.36, 7.04]], "Zr": [[3.89, 7.1, 7.47], [5.84, 4.53, 8.35], [4.01, 5.9, 0.2], [6.42, 1.19, 9.24], [6.41, 8.14, 9.94]]}}, "density": {"method": "The volume that VASP's r²SCAN+rVV10 gave after the learned potential's quench.", "known_error": "It was 4% from the measured density (root mean square) in 45 oxide glasses and dense films.", "g_per_cm3": 4.11}, "thermal_conductivity": {"method": "Calculated by the harmonic theory of Allen and Feldman, in r²SCAN+rVV10 without spin, by our plane-wave PAW DFT code. That relaxed the cell's atoms again at its volume, to 0.003 eV/Å, and found its force constants by perturbation theory, at 500 eV and Γ. They were interpolated to 4×4×4 wavevectors, with the long-ranged forces of the Born charges. A mode's diffusivity sums its couplings to the others by the heat flux, and we gave that sum's delta function a Gaussian's standard deviation of 1.3 meV, which is four spacings of the lower half of the modes. The modes have Bose–Einstein statistics, and the structure is frozen at every temperature. Anharmonicity, the long free paths of sound waves, any electrons' heat and a film's interfaces are left out.", "known_error": "It usually reads low, and it failed its check on films. For about 55 bulk oxide glasses at room temperature, it gave a median 0.8 of the measured value, and 0.65 to 1.1 for eight in ten. About a quarter of those were measured as diffusivities, which we multiplied by our own heat capacities. For 19 oxide and nitride films the median was 0.8 too, but that range was 0.5 to 1.6, and it predicted the changes between one laboratory's films no better than assuming none. In–Zn and In–Ga–Zn oxides read 0.45 to 0.75, and no oxide of Hf or Zr could be checked. Other temperatures are nearly unchecked, and the cold values can be much lower still, as Si₃N₄'s was at 100 K.", "at_300_k_w_per_m_k": 1.16, "along_x_y_and_z_at_300_k_w_per_m_k": [1.12, 1.19, 1.16], "by_temperature_w_per_m_k": {"100 K": 0.507, "150 K": 0.753, "200 K": 0.934, "250 K": 1.06, "300 K": 1.16, "400 K": 1.27, "500 K": 1.34, "600 K": 1.38}}, "dielectric_response": {"method": "Perturbation theory in r²SCAN+rVV10 by our DFT code, on a shifted 2×2×2 mesh, with the ions' part from the harmonic modes at Γ. One soft mode can dominate that part in a cell.", "known_error": "These weren't themselves checked against measurements. In 356 oxide cells both constants were a median 2% above those of a method in VASP, whose static constant erred by about 25% against measured oxides. That one was 1.6 to 1.8 times too high for five of nine films with much La or Zr, and only 0.4 to 0.6 of the four highest measured constants, those of Nb₂O₅, SrTa₂O₆, LaLuO₃ and a bismuth borate.", "electronic_dielectric_constant": 5.44, "static_dielectric_constant": 29.4, "mean_born_charges_e": {"O": -2.65, "Ti": 5.28, "Zr": 5.38}}, "run_times": ["r²SCAN+rVV10 relaxation, perturbation theory with a field and Allen–Feldman sums in our DFT code (99 atoms): 574 s on 16 vCPUs (AMD EPYC)."]}